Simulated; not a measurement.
{"formula": "MgNiCu2", "space_group": "I4/mmm", "property": "plasma frequency and Fermi velocity", "method": {"name": "r²SCAN", "program": "The DFT code and BoltzTraP2 26.3.1", "known_error": "In our tests on 28 metals, its plasma frequencies missed the measured ones by 13% in the median and were mostly too high, most of all in the magnets Fe and FeSn, at 1.7 and 2.6 times the measured."}, "notes": ["BoltzTraP2 interpolated the bands from 330 irreducible k-points. The sums over the Fermi surface are at 300 K, without spin–orbit coupling. The plasma frequency is Drude's, unscreened. All electrons are taken to have one mean free path λ, which isn't calculated. Correlations that make electrons heavier are left out."], "structure": {"cell": {"a": 3.682, "c": 7.361}, "sites": [["Mg", "2a", 0, 0, 0], ["Ni", "2b", 0, 0, 0.5], ["Cu", "4d", 0, 0.5, 0.25]], "relaxed_in": "r²SCAN", "starting_structure": "a calculated one from the Alexandria database"}, "values": {"plasma_frequency_eV": 6.44, "rms_fermi_velocity_1e5_m_per_s": 7.07, "resistivity_times_mean_free_path_1e-16_ohm_m2": 8.55, "lowest_plasma_frequency_eV": 6.22, "highest_plasma_frequency_eV": 6.86, "resistivity_times_mean_free_path_along_best_axis_1e-16_ohm_m2": 7.07, "resistivity_times_mean_free_path_along_worst_axis_1e-16_ohm_m2": 9.54}, "ground_state": {"method": "r²SCAN", "program": "dft", "energy_above_hull_meV_per_atom": 99, "magnetic_order": "none"}, "notes_on_the_results": {"notes": ["The plasma frequency is 6.22 eV in the ab plane and 6.86 along c, with a root mean square of 6.44. On their own k-mesh, these sums have 0.40 states per eV and atom at the Fermi level.", "The resistivity times λ is 9.54 × 10⁻¹⁶ Ω m² in the ab plane and 7.07 along c, with a harmonic mean of 8.55.", "The remaining notes are on the crystal's structure and ground state.", "Another structure of this formula, one built by analogy in space group P4/mmm, lies 46 meV per atom below the crystal."]}, "run_times": {"this_property": ["r²SCAN single point with band energies, 3 runs (4 atoms, 864 k-points): from 10 s (bands at 153 k-points) to 15 s (bands at 320 k-points) on 4 vCPUs (Intel Xeon), summing to 37 s.", "BoltzTraP2, band interpolation and Boltzmann transport, 2 runs (4 atoms, 3 bands): 9 s (153 irreducible k-points) and 10 s (330 irreducible k-points) on 4 vCPUs (AMD EPYC).", "Together these used 3.7 vCPU-minutes."]}}